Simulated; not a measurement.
{"material": "amorphous Al₈₂Y₁₈ oxide", "nominal_atomic_percent": {"Al": 32.8, "O": 60.0, "Y": 7.2}, "how_its_cells_were_made": "The learned potential PET-MAD-S 1.6 cooled 6 melts of about 100 atoms (starting temperature 3000 to 3600 K) at 66 to 79 K/ps, with its pressure corrected to DFT's, to 45% of their starting temperature, and then to 300 K in a few ps. VASP, in r²SCAN+rVV10 without spin, then relaxed each glass's atoms and volume at 0 K. Springs kept the hot anions from pairing. So fast a quench leaves more disorder than a real glass has, and the composition may really crystallise or unmix.", "cells": 6, "density": {"method": "The volume that VASP's r²SCAN+rVV10 gave after the learned potential's quench.", "known_error": "It was 4% from the measured density (root mean square) in 45 oxide glasses and dense films.", "g_per_cm3": 3.59}, "thermal_conductivity": {"method": "Calculated by the harmonic theory of Allen and Feldman, in r²SCAN+rVV10 without spin, by our plane-wave PAW DFT code. That relaxed each cell's atoms again at its volume, to 0.003 eV/Å, and found its force constants by perturbation theory, at 500 eV and Γ. They were interpolated to 4×4×4 wavevectors, with the long-ranged forces of the Born charges. A mode's diffusivity sums its couplings to the others by the heat flux, and we gave that sum's delta function a Gaussian's standard deviation of 1.4 meV, which is four spacings of the lower half of the modes. The modes have Bose–Einstein statistics, and the structure is frozen at every temperature. Anharmonicity, the long free paths of sound waves, any electrons' heat and a film's interfaces are left out.", "known_error": "It usually reads low, and it failed its check on films. For about 55 bulk oxide glasses at room temperature, it gave a median 0.8 of the measured value, and 0.65 to 1.1 for eight in ten. About a quarter of those were measured as diffusivities, which we multiplied by our own heat capacities. For 19 oxide and nitride films the median was 0.8 too, but that range was 0.5 to 1.6, and it predicted the changes between one laboratory's films no better than assuming none. In–Zn and In–Ga–Zn oxides read 0.45 to 0.75, and no oxide of Hf or Zr could be checked. Other temperatures are nearly unchecked, and the cold values can be much lower still, as Si₃N₄'s was at 100 K.", "numerical_tests": "In tests on three to fourteen oxide cells each, other k-points, a higher cutoff or HSE06 moved the value at 300 K by under 2%. Twice the atoms moved Al₂O₃'s by 2%, and SiO₂'s by −1 ± 8%. VASP's force constants, with our own sum, agreed within 3% in two cells.", "at_300_k_w_per_m_k": 1.23, "its_standard_error_over_the_cells": 0.03, "by_cell_at_300_k_w_per_m_k": {"1": 1.22, "2": 1.34, "3": 1.17, "4": 1.17, "5": 1.28, "6": 1.21}, "thermal_diffusivity_at_300_k_mm2_per_s": 0.511, "by_temperature_w_per_m_k": {"100 K": 0.493, "150 K": 0.762, "200 K": 0.968, "250 K": 1.12, "300 K": 1.23, "400 K": 1.37, "500 K": 1.46, "600 K": 1.51}}, "minimum_thermal_conductivity": {"method": "Cahill and Pohl's formula, for comparison, with the speeds of sound from Voigt's averages of VASP's r²SCAN+rVV10 elastic constants. For those a learned potential proposed how the ions follow a strain.", "known_error": "For about 75 oxides and nitrides, the value at 300 K was a median 1.0 times the measured one, and 0.7 to 1.6 for eight in ten. Such cells' Young's moduli average about a fifth under the measured ones, so the speeds are probably a tenth low.", "longitudinal_and_transverse_speeds_km_per_s": [7.13, 3.88], "at_300_k_w_per_m_k": 1.3, "at_high_temperature_w_per_m_k": 1.6}, "thermodynamics": {"method": "Our harmonic sums over the same r²SCAN+rVV10 modes of our DFT code, at constant volume.", "known_error": "They weren't checked against measurements. They leave out anharmonicity, expansion, the glass transition and the configurational entropy.", "heat_capacity_j_per_g_k": {"100 K": 0.211, "150 K": 0.358, "200 K": 0.486, "250 K": 0.59, "300 K": 0.671, "400 K": 0.782, "500 K": 0.849, "600 K": 0.891}, "vibrational_entropy_at_300_k_j_per_k_and_mole_of_atoms": 14.6, "zero_point_energy_mev_per_atom": 85.8}, "vibrations": {"method": "Our sums over the same harmonic r²SCAN+rVV10 modes and Allen–Feldman diffusivities of our DFT code, with the cells pooled. A participation ratio is 1 where all atoms share a mode's energy equally.", "known_error": "They weren't checked against measurements. In four cells of various glasses, VASP's wavenumbers agreed within about 5 cm⁻¹ (root mean square). So small a cell describes the lowest band poorly, and overstates a localised mode's participation ratio.", "columns": ["per cent of the modes", "their mean diffusivity in mm²/s", "per cent of the conductivity at 300 K", "their mean participation ratio at Γ", "per cent of the infrared intensity at Γ, by the Born charges of every cell"], "by_wavenumber_per_cm": {"0 to 50": [0.5, 2.025, 2.7, 0.1, 0.0], "50 to 100": [3.1, 0.82, 7.5, 0.21, 0.6], "100 to 150": [5.6, 0.666, 10.6, 0.28, 1.3], "150 to 200": [6.9, 0.609, 11.5, 0.39, 2.0], "200 to 250": [7.2, 0.583, 11.2, 0.48, 2.5], "250 to 300": [7.5, 0.56, 10.7, 0.49, 4.0], "300 to 350": [7.7, 0.538, 9.9, 0.49, 4.7], "350 to 400": [7.1, 0.517, 8.2, 0.49, 6.2], "400 to 450": [6.6, 0.488, 6.7, 0.47, 5.7], "450 to 500": [5.9, 0.445, 5.1, 0.44, 6.6], "500 to 550": [5.8, 0.393, 4.0, 0.42, 7.0], "550 to 600": [5.3, 0.341, 2.9, 0.38, 7.7], "600 to 650": [5.3, 0.301, 2.3, 0.35, 9.5], "650 to 700": [5.1, 0.274, 1.8, 0.33, 9.5], "700 to 750": [4.9, 0.245, 1.4, 0.27, 10.2], "750 to 800": [5.0, 0.239, 1.2, 0.26, 8.4], "800 to 850": [4.4, 0.249, 1.0, 0.23, 6.2], "850 to 900": [3.5, 0.259, 0.7, 0.19, 4.9], "900 to 950": [2.1, 0.249, 0.4, 0.12, 2.2], "950 to 1000": [0.8, 0.144, 0.1, 0.05, 0.8]}}, "dielectric_response": {"method": "Perturbation theory in r²SCAN+rVV10 by our DFT code, on a shifted 2×2×2 mesh, with the ions' part from the harmonic modes at Γ. One soft mode can dominate that part in a cell, so these are medians over every cell.", "known_error": "These weren't themselves checked against measurements. In 356 oxide cells both constants were a median 2% above those of a method in VASP, whose static constant erred by about 25% against measured oxides. That one was 1.6 to 1.8 times too high for five of nine films with much La or Zr, and only 0.4 to 0.6 of the four highest measured constants, those of Nb₂O₅, SrTa₂O₆, LaLuO₃ and a bismuth borate.", "electronic_dielectric_constant": 2.99, "static_dielectric_constant": 9.99, "mean_born_charges_e": {"Al": 2.73, "O": -1.93, "Y": 3.62}}, "run_times": ["r²SCAN+rVV10 relaxation, perturbation theory with a field and Allen–Feldman sums in our DFT code, 6 runs (100 atoms): 341 to 409 s each on 16 vCPUs (AMD EPYC)."]}